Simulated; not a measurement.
{"formula": "YbCo4P12", "space_group": "Im-3", "property": "plasma frequency and Fermi velocity", "method": {"name": "r²SCAN", "program": "The DFT code and BoltzTraP2 26.3.1", "known_error": "In our tests on 28 metals, its plasma frequencies missed the measured ones by 13% in the median and were mostly too high, most of all in the magnets Fe and FeSn, at 1.7 and 2.6 times the measured."}, "notes": ["BoltzTraP2 interpolated the bands from 148 irreducible k-points. The sums over the Fermi surface are at 300 K, without spin–orbit coupling. The plasma frequency is Drude's, unscreened. All electrons are taken to have one mean free path λ, which isn't calculated. Correlations that make electrons heavier are left out.", "These are the figures of the magnetic order that is given, and can change much with that order.", "The remaining notes are on the crystal's structure and ground state.", "r²SCAN binds trivalent Yb too weakly, by about 0.6 eV for each Yb atom beyond its usual error, and divalent YbCl₂ by 0.4, in our tests against measurement. It also puts Yb's filled 4f levels too high, which narrows the gap of a compound of divalent Yb or closes it. r²SCAN puts the magnetic metals Cr, Fe and Co too low in energy beside many of their compounds, so one that has been made can seem unstable, most of all where that element is among its competing phases."], "caution": "The crystal's structure or ground state is in some doubt; see the notes after the results.", "structure": {"cell": {"a": 7.757}, "sites": [["Yb", "2a", 0, 0, 0], ["Co", "8c", 0.25, 0.25, 0.25], ["P", "24g", 0, 0.1474, 0.3526]], "relaxed_in": "r²SCAN", "starting_structure": "a calculated one from the Materials Project"}, "values": {"plasma_frequency_eV": 2.47, "rms_fermi_velocity_1e5_m_per_s": 2.6, "resistivity_times_mean_free_path_1e-16_ohm_m2": 22.6, "spin_polarisation_of_current_percent": 21}, "ground_state": {"method": "r²SCAN", "program": "dft", "energy_above_hull_meV_per_atom": 69, "magnetic_order": "ferromagnetic", "kind_of_order_is_decided_in_this_method": false}, "notes_on_the_results": {"notes": ["The mean plasma frequency is 1.92 eV for the majority spin and 1.55 eV for the minority spin, which add in squares. In these sums the two spins have 0.29 and 0.19 states per eV and atom, with root-mean-square velocities of 2.59 and 2.60 × 10⁵ m/s. With one relaxation time, the current's spin polarisation is 21%, in favour of the majority spin.", "The remaining notes are on the crystal's structure and ground state.", "The magnetic order is undecided, since the lowest states are too close to rank with confidence. DFT often gives a metal weak moments that the real one lacks, so this one's may not be real."]}, "run_times": {"this_property": ["r²SCAN single point with band energies, 5 runs (17 atoms, 8×8×8 k-mesh, spin-polarised): from 45 s (bands at 57 k-points) to 76 s (bands at 320 k-points) on 16 vCPUs (AMD EPYC), summing to 5.0 min.", "BoltzTraP2, band interpolation and Boltzmann transport, 3 runs (17 atoms): from 3 s (10 bands, 24 irreducible k-points) to 4 s (11 bands, 148 irreducible k-points) on 4 vCPUs (AMD EPYC), summing to 11 s.", "Together these used 81 vCPU-minutes."]}}